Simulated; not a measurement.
{"formula": "PdPt3Ga", "space_group": "Cmcm", "property": "Bader charges", "method": {"name": "r²SCAN, with Bader's analysis of the density", "program": "our DFT code", "known_error": "In our tests on over 100 crystals, our DFT code's and VASP's mean charges of an element differed by 0.01 e in the median, and by about 0.3 e at most, in perchlorates, where our DFT code's match a calculation with all the electrons."}, "notes": ["Sites are numbered by element in the order of the structure's list, and are given only where an element's atoms differ by 0.05 e or more.", "A Bader charge is not an oxidation state: in a salt it's usually smaller, and in an alloy it also counts how the atoms share the space.", "Our own script averages the atoms' charges, and gives any maximum of the density on a bond between two like atoms of a non-metal or metalloid to those atoms.", "Electrons between the atoms, as in an electride, count as an atom's unless the density has a maximum there.", "The values leave out spin–orbit coupling."], "values": {"mean_charges_e": {"Pd": -0.03, "Pt": -0.3, "Ga": 0.93}, "charges_of_unlike_sites_e": {"Pt1": -0.26, "Pt2": -0.42, "Pt3": -0.22}, "mean_basin_volumes_Å3": {"Pd": 14.2, "Pt": 16.6, "Ga": 10.6}}, "structure": {"cell": {"a": 4.012, "b": 19.141, "c": 3.888}, "sites": [["Pd", "4c", 0, 0.1516, 0.25], ["Pt", "4c", 0, 0.5545, 0.25], ["Pt", "4c", 0, 0.7477, 0.25], ["Pt", "4c", 0, 0.9492, 0.25], ["Ga", "4c", 0, 0.3512, 0.25]], "relaxed_in": "r²SCAN", "starting_structure": "a calculated one from the Alexandria database"}, "ground_state": {"method": "r²SCAN", "program": "our DFT code", "energy_above_hull_meV_per_atom": 38, "magnetic_order": "none"}, "run_times": {"this_property": ["Our DFT code, r²SCAN single point with Bader charges (10 atoms, 640 k-points): 29 s on 4 vCPUs (AMD EPYC)."]}}